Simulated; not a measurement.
{"formula": "Zr4CoSi", "space_group": "P4/mcc", "property": "orbital make-up of the electronic states", "method": {"name": "r²SCAN, with Löwdin's projections of the states", "program": "our DFT code", "known_error": "In our tests on 61 crystals, our DFT code and VASP agreed within 0.05 eV on a centre and 1 point on a share nine times in ten, but another choice of orbitals often changes a share by 10 to 60% of itself, and typically moves a centre by 0.1 eV, or by 0.3 for an early metal's d and 0.7 for a metal's p."}, "notes": ["Our DFT code projects the states on free atoms' orbitals, made orthogonal by Löwdin's method, and our own script averages over energy, so counts and shares are approximate.", "A shell's centre is the mean energy of the middle 80% of its filled states, over all its element's atoms, and its marks are the means around their 10% and 90% points. Its count includes its share of the bonds, so a formally empty shell has one too.", "Energies are from the Fermi level, and states are counted down to −12 eV, or −17 for Zr 4d and Si 3p. A shell may have gaps between its marks, so its centre is a mean and needn't be a level. Weight in a distant band can pull a mark far out, and the centre too.", "Densities of states are of both spins, and are converged to about 5%, except beside narrow peaks and in dips. Those at the Fermi level are averaged over about 0.1 eV, so beside a steep edge they take in its tail.", "The rest of the states lies in shells that aren't named, such as most elements' outer s, or in no orbital, as between the atoms. Most metals' empty p shells aren't projected on, so their neighbours' counts and shares take in part of that weight.", "The remaining notes are on the crystal's structure and ground state.", "r²SCAN puts the magnetic metals Cr, Fe and Co too low in energy beside many of their compounds, so one that has been made can seem unstable, most of all where that element is among its competing phases.", "r²SCAN can give a metal moments that are too large, or that the real one lacks, and can choose the wrong order."], "caution": "The crystal's structure or ground state is in some doubt; see the notes after the results.", "values": {"filled_shells": {"Zr 4d": {"electrons_per_atom": 3.1, "centre_eV": -1.55, "lower_mark_eV": -3.7, "upper_mark_eV": -0.3}, "Co 3d": {"electrons_per_atom": 7.9, "centre_eV": -1.87, "lower_mark_eV": -2.8, "upper_mark_eV": -0.6}, "Si 3p": {"electrons_per_atom": 3.0, "centre_eV": -2.87, "lower_mark_eV": -5.9, "upper_mark_eV": -1.0}}, "states_at_the_fermi_level_per_eV_per_atom": 0.89, "mean_states_per_eV_per_atom_in_ranges_from_the_fermi_level": {"−1.5 to 0 eV": 1.17, "−0.3 to 0 eV": 1.09, "0 to 0.3 eV": 0.85, "0 to 1.5 eV": 0.83}, "shares_at_the_fermi_level_percent": {"Zr 4d": 70, "Co 3d": 14, "Si 3p": 3, "the rest": 13}, "states_at_the_fermi_level_per_eV_per_atom_of_its_element": {"Zr 4d": 0.93, "Co 3d": 0.75, "Si 3p": 0.18}}, "structure": {"cell": {"a": 6.517, "c": 5.36}, "sites": [["Zr", "8m", 0.1558, 0.3297, 0], ["Co", "2a", 0, 0, 0.25], ["Si", "2c", 0.5, 0.5, 0.25]], "relaxed_in": "r²SCAN", "starting_structure": "a calculated one from the Alexandria database"}, "ground_state": {"method": "r²SCAN", "program": "our DFT code", "energy_above_hull_meV_per_atom": 79, "magnetic_order": "ferrimagnetic", "kind_of_order_is_decided_in_this_method": false}, "notes_on_the_results": {"notes": ["Within 1.5 eV of the Fermi level the density of states, per eV and atom and averaged over about 0.1 eV, is highest (1.49) at the lower end of that range. Within 1.5 eV of the Fermi level it is lowest (0.69) at the upper end of that range.", "The remaining notes are on the crystal's structure and ground state.", "The magnetic order is undecided, since the lowest states are too close to rank with confidence."]}, "run_times": {"this_property": ["Our DFT code, r²SCAN single point with density of states (12 atoms, 252 k-points, 1,200-point k-mesh for the density of states, spin-polarised): 62 s on 16 vCPUs (AMD EPYC)."]}}